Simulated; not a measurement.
{"subject": "ZnTe with Li on 3.12% of the Zn sites (5.6×10²⁰ cm⁻³)", "series": ["Dopants on 3.12% of the Zn sites of ZnTe (5.6×10²⁰ cm⁻³)", "Li on Zn in ZnTe"], "host": {"name": "ZnTe", "space_group": "F-43m", "conventional_vectors_ang": {"a": [6.081, 0.0, 0.0], "b": [0.0, 6.081, 0.0], "c": [0.0, 0.0, 6.081]}, "about": "Its lattice was relaxed beforehand in our DFT code, with r²SCAN+rVV10.", "conduction_edge_at": "Γ", "valence_edge_at": "Γ"}, "cell": {"about": "One neutral dopant in a periodic cell with the undoped lattice, so the dopants form an ordered array, all of them substitutional, with no pairs, clusters or compensating defects. It doesn't show whether so much can be dissolved, or how much of it would be active in a real sample. In particular, one neutral dopant can't form a negative DX centre by taking another's electron.", "formula": "Zn31Te32Li", "nearest_dopants_apart_ang": 12.2, "vectors_ang": [[12.163, 0.0, 0.0], [0.0, 12.163, 0.0], [0.0, 0.0, 12.163]]}, "structure": {"method": "r²SCAN in VASP 6.6.1 (our patched build), on a k-mesh of 3×3×3, through Γ, with our own optimiser. PBEsol first relaxed 6 starts with no symmetry in a cell of 64 atoms: the dopant on its site, with its neighbours moved out or in, with a bond broken in either of two ways, and shaken. r²SCAN then relaxed the lowest few there, each with the symmetry that it nearly had, and the best once more with no symmetry and a bond stretched. A form with less symmetry is taken only if it's lower by about 0.03 eV. In r²SCAN, a dopant whose valence differs from the replaced atom's began with a moment, and unless one is given lost it, or was lower without it. A hybrid's own relaxation, which wasn't run, might trap a carrier that this leaves free.", "site": "Zn site, beside 4 Te", "point_group": "-43m", "keeps_the_site's_symmetry": true, "dopant's_move_ang": 0.0, "bonds_ang": ["Te 2.651", "Te 2.651", "Te 2.651", "Te 2.651"], "the_replaced_atom's_bonds_ang": ["Te 2.633", "Te 2.633", "Te 2.633", "Te 2.633"], "atoms_near_the_dopant_ang": ["Li 0.000 0.000 0.000", "Te 1.530 1.530 1.530", "Te 1.530 -1.531 -1.530", "Te -1.531 1.530 -1.530", "Te -1.531 -1.531 1.530"]}, "lattice_strain": {"method": "r²SCAN in VASP 6.6.1 (our patched build): the doped cell's stress, less the undoped cell's and corrected for the plane waves' cutoff and the forces left on its atoms, over the host's stiffness. This is the strain that would free the cell, to first order, averaged over the dopant's orientations. It includes the free carriers' own effect. The bands below are at the undoped lattice, and the gap's further change is the undoped host's under this strain, in r²SCAN.", "known_error": "Against measured lattices, for 17 dopants in Si, Ge, diamond, GaAs, GaSb and two oxides, the median error in the strain over the dopants' density was 0.25 Å³, or 9%, with every sign right, which passed our check. In those oxides, Nb's in SrTiO₃ was 1% too large, and Sn's in In₂O₃ 37% too small. It has no layered host.", "mean_linear_strain_percent": -0.022, "linear_strain_over_the_dopants'_density_ang3": -0.4, "gap's_further_change_eV": 0.003}, "bands": {"method": "Each method is a self-consistent run in VASP 6.6.1 (our patched build) on the structure above, with a Gaussian smearing of 0.08 eV and no spin–orbit coupling. Our own script unfolds its orbitals by projecting them on the host's Bloch states. A doped cell's band edge is where most of the weight of the host's edge state has gone, so the dopant's own states may lie in the gap beyond it. Where the dopant splits degenerate states, an edge or valley is the mean of those that fold onto one k-point of the cell. Changes are from the same cell with no dopant, and an edge's own shift is against the mean potential at the cores of the host's atoms beyond the dopant's neighbours. A share on an atom is that of the weight within all the atoms' spheres. Carriers count as free where over half of their orbital (or 35%, if that gives a whole number of them) lies on the host's few states nearest the edge, or nearly all on its nearest dozen, and the edge itself holds some. Two filled orbitals that share one such state evenly count as one. The plane waves reach 430 eV, with the PAW files Li_GW, Te_GW and Zn_GW. The undoped host's Fermi surface for that many carriers comes from fine k-meshes of its primitive cell, in the same method, at 0 K, and gives the rigid bands' values. The unfolded band's shift and slope at 4 pairs of k-points then give the values with the dopant, and those with the same carriers in a uniform background in its place. Those points lie away from the array's Bragg planes, on HSE06's surface for the nearest of 0.5, 1, 2 or 3 carriers in the cell. An ordered array also slows an orbital just by mixing in the host's states that it folds nearby, as a random alloy wouldn't. So the slope is divided by that which the same mixture of up to 14 of the nearest would have in the rigid bands. The Fermi level and the edges keep the array's repulsion between those states, except among nearly level ones, whose mean is taken. The optical mass is ne²/ε₀ωp², with ωp unscreened, so a measured plasma edge lies lower by about √ε∞. It has no enhancement by phonons. None of these functionals has the carriers' dynamical screening, which narrows a real doped crystal's gap, and only the hybrid has part of their exchange. The absorption edge is the lowest vertical transition that the carriers don't block, whether or not it's allowed, with no excitons or band tails. The band that holds no carriers is taken to shift as its edge does. The array folds host states near the valence edge onto each other, and the dopant's self-consistent potential mixes them. The scattering potential is the root-mean-square matrix element between those that first become nearly level, about 0.21 eV from the edge and 0.52 Å⁻¹ apart, times the cell's volume. Where a second band is nearly level at the same wavevector, the mean includes the element with it too, which may be zero by symmetry. In the Born approximation the rate of scattering between them goes as its square. It isn't a mobility, and says nothing of scattering between other states. It's left out where the dopant mixes them strongly with further levels.", "known_error": "The masses missed our check against measured plasma energies: for 10 pairs of host and dopant, HSE06's median error was 32%, and the meta-GGAs' 19 to 34%. In HSE06, Mo in In₂O₃ got no mass, and counts as a miss. P in Ge was within 1%, Sn in In₂O₃ about 10% too light, C in GaAs 45% too heavy, and Nb in SrTiO₃ 65% too light. Two labs' masses for Al in ZnO themselves differ by a factor of 1.8. The rise of the absorption edge, or of the Fermi level over the valence edge, missed our check: for 10 donors in oxides and GaN, HSE06's was always above the measured one, by a median of 0.24 eV, or 82%, and the meta-GGAs' by 0.23 to 0.29 eV. It had the right order in 39 of the 41 pairs of one lab's samples that differ by over 0.05 eV. The gap's narrowing by carriers missed our check: for Si in β-Ga₂O₃ and Zn in GaAs, HSE06 gave only about 12% of that inferred from measurements, and the meta-GGAs about 5%. In our tests on F in ZnO and Al in Si, a cutoff of 620 eV with finer grids moved the meta-GGAs' change of gap, Fermi level and mass by at most 1%. For Al in 54 atoms of Si, a finer k-mesh moved HSE06's by 3%, 1% and under 1%. The array's shape matters. For 147 dopants in two shapes of cell, scaled to one concentration, r²SCAN's change of gap differed by a median of 0.012 eV (28% of it), and for one in ten by over 0.04 eV, or more than its own size. Between two shapes of cell, for 120 donors and acceptors in r²SCAN, the dopant's effect on the Fermi level differed by a median of 0.006 eV (2% of its depth), and for one in ten by over 0.04 eV (9%). Its effect on the mass differed by under 4% of the mass for nine in ten. ", "r²SCAN, a meta-GGA": {"k_mesh": "5×5×5, through Γ", "spin": "It was run without spin.", "outcome": "Each dopant gives 1 free hole to the host's valence band, or 5.6×10²⁰ cm⁻³.", "undoped_gap_eV": 1.862, "gap_change_eV": 0.026, "conduction_edge": {"shift_eV": 0.07, "weight_kept_percent": 93, "on_the_dopant_percent": 0.1}, "valence_edge": {"shift_eV": 0.043, "weight_kept_percent": 99, "on_the_dopant_percent": 0.3}, "next_valleys": [{"band": "conduction", "at": "L", "from_the_edge_when_undoped_eV": 0.355, "change_eV": -0.007}], "free_holes": {"with_the_dopant": {"fermi_level_below_the_valence_edge_eV": 0.154, "fermi_level_below_the_conduction_edge_eV": 2.042, "absorption_edge's_rise_eV": 0.302, "optical_mass_in_electron_masses": 0.528, "unscreened_plasma_energy_eV": 1.2}, "undoped_in_a_uniform_background": {"gap_change_eV": 0.01, "fermi_level_below_the_valence_edge_eV": 0.16, "absorption_edge's_rise_eV": 0.291, "optical_mass_in_electron_masses": 0.515, "unscreened_plasma_energy_eV": 1.22}, "undoped_with_rigid_bands": {"fermi_level_below_the_valence_edge_eV": 0.16, "absorption_edge's_rise_eV": 0.281, "optical_mass_in_electron_masses": 0.513, "unscreened_plasma_energy_eV": 1.22, "states_at_the_fermi_level_per_eV_cm3": 5.3e+21}, "rigid_bands'_change_with_spin_orbit_coupling": {"fermi_level's_depth_eV": 0.132, "optical_mass_percent": 14}}, "band_at_the_fermi_surface": {"slope_over_the_undoped_band's": 0.97, "at_each_pair_of_k_points": [0.97, 0.97, 0.97, 0.97], "with_only_the_seven_nearest_put_down_to_the_array": 0.97, "with_the_array's_own_slowing": 0.96, "weight_kept_percent": 97, "on_the_dopant_percent": 0.4, "on_the_replaced_atom_when_undoped_percent": 0.5}, "scattering_potential_for_holes_eV_ang3": 28.0}, "TASK, a meta-GGA made for band gaps": {"k_mesh": "5×5×5, through Γ", "spin": "It was run without spin.", "outcome": "Each dopant gives 1 free hole to the host's valence band, or 5.6×10²⁰ cm⁻³.", "undoped_gap_eV": 2.639, "gap_change_eV": 0.015, "conduction_edge": {"shift_eV": 0.053, "weight_kept_percent": 92, "on_the_dopant_percent": 0.0}, "valence_edge": {"shift_eV": 0.038, "weight_kept_percent": 99, "on_the_dopant_percent": 0.2}, "next_valleys": [{"band": "conduction", "at": "L", "from_the_edge_when_undoped_eV": 0.259, "change_eV": 0.001}], "free_holes": {"with_the_dopant": {"fermi_level_below_the_valence_edge_eV": 0.158, "fermi_level_below_the_conduction_edge_eV": 2.812, "absorption_edge's_rise_eV": 0.284, "optical_mass_in_electron_masses": 0.526, "unscreened_plasma_energy_eV": 1.21}, "undoped_in_a_uniform_background": {"gap_change_eV": 0.012, "fermi_level_below_the_valence_edge_eV": 0.164, "absorption_edge's_rise_eV": 0.287, "optical_mass_in_electron_masses": 0.511, "unscreened_plasma_energy_eV": 1.22}, "undoped_with_rigid_bands": {"fermi_level_below_the_valence_edge_eV": 0.164, "absorption_edge's_rise_eV": 0.276, "optical_mass_in_electron_masses": 0.509, "unscreened_plasma_energy_eV": 1.23, "states_at_the_fermi_level_per_eV_cm3": 5.1e+21}}, "band_at_the_fermi_surface": {"slope_over_the_undoped_band's": 0.97, "at_each_pair_of_k_points": [0.97, 0.97, 0.97, 0.97], "with_only_the_seven_nearest_put_down_to_the_array": 0.96, "with_the_array's_own_slowing": 0.96, "weight_kept_percent": 97, "on_the_dopant_percent": 0.3, "on_the_replaced_atom_when_undoped_percent": 0.5}, "scattering_potential_for_holes_eV_ang3": 29.0}, "LAK, a meta-GGA made for gaps and bonding": {"k_mesh": "5×5×5, through Γ", "spin": "It was run without spin.", "outcome": "Each dopant gives 1 free hole to the host's valence band, or 5.6×10²⁰ cm⁻³.", "undoped_gap_eV": 2.136, "gap_change_eV": 0.015, "conduction_edge": {"shift_eV": 0.061, "weight_kept_percent": 92, "on_the_dopant_percent": 0.0}, "valence_edge": {"shift_eV": 0.046, "weight_kept_percent": 99, "on_the_dopant_percent": 0.3}, "next_valleys": [{"band": "conduction", "at": "L", "from_the_edge_when_undoped_eV": 0.255, "change_eV": -0.001}], "free_holes": {"with_the_dopant": {"fermi_level_below_the_valence_edge_eV": 0.155, "fermi_level_below_the_conduction_edge_eV": 2.307, "absorption_edge's_rise_eV": 0.29, "optical_mass_in_electron_masses": 0.533, "unscreened_plasma_energy_eV": 1.2}, "undoped_in_a_uniform_background": {"gap_change_eV": 0.003, "fermi_level_below_the_valence_edge_eV": 0.161, "absorption_edge's_rise_eV": 0.283, "optical_mass_in_electron_masses": 0.521, "unscreened_plasma_energy_eV": 1.21}, "undoped_with_rigid_bands": {"fermi_level_below_the_valence_edge_eV": 0.161, "absorption_edge's_rise_eV": 0.281, "optical_mass_in_electron_masses": 0.519, "unscreened_plasma_energy_eV": 1.22, "states_at_the_fermi_level_per_eV_cm3": 5.3e+21}}, "band_at_the_fermi_surface": {"slope_over_the_undoped_band's": 0.97, "at_each_pair_of_k_points": [0.97, 0.97, 0.97, 0.97], "with_only_the_seven_nearest_put_down_to_the_array": 0.97, "with_the_array's_own_slowing": 0.96, "weight_kept_percent": 98, "on_the_dopant_percent": 0.4, "on_the_replaced_atom_when_undoped_percent": 0.6}, "scattering_potential_for_holes_eV_ang3": 26.0}, "no_result": {"HSE06": "It wasn't run in this cell."}, "agreement": "The methods agree on the number of free carriers. At the undoped lattice the gap widens in r²SCAN, TASK and LAK. Against the rigid bands', the optical mass changes by no more than 8% in r²SCAN, TASK and LAK."}, "run_times": ["PBEsol relaxation of a doped cell in VASP, 6 runs (64 atoms): 243 to 397 s each on 16 vCPUs (AMD EPYC, Intel Xeon).", "r²SCAN relaxation of a doped cell in VASP, 2 runs (64 atoms): 1,446 to 4,843 s each on 32 vCPUs (AMD EPYC, Intel Xeon).", "r²SCAN bands of the doped cell in VASP (64 atoms): 1,461 s on 32 vCPUs (AMD EPYC).", "r²SCAN stress of the doped cell in VASP (64 atoms): 1,831 s on 32 vCPUs (AMD EPYC).", "r²SCAN stress of the undoped cell in VASP (64 atoms): 1,825 s on 32 vCPUs (Intel Xeon).", "r²SCAN bands of the undoped cell in VASP (64 atoms): 1,326 s on 32 vCPUs (AMD EPYC).", "r²SCAN bands of the undoped cell with carriers in a uniform background in VASP (64 atoms): 1,155 s on 32 vCPUs (AMD EPYC).", "TASK bands of the doped cell in VASP (64 atoms): 2,894 s on 32 vCPUs (AMD EPYC).", "TASK bands of the undoped cell in VASP (64 atoms): 1,248 s on 32 vCPUs (AMD EPYC).", "TASK bands of the undoped cell with carriers in a uniform background in VASP (64 atoms): 1,363 s on 32 vCPUs (AMD EPYC).", "LAK bands of the doped cell in VASP (64 atoms): 1,415 s on 32 vCPUs (Intel Xeon).", "LAK bands of the undoped cell in VASP (64 atoms): 1,181 s on 32 vCPUs (AMD EPYC).", "LAK bands of the undoped cell with carriers in a uniform background in VASP (64 atoms): 1,666 s on 32 vCPUs (AMD EPYC)."]}